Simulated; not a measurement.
{"material": "amorphous SiO₂/largely crystalline HfO₂ with an oxide layer of 50% In and 50% Nb, at 10.9×10¹⁴ cations/cm²", "family": "thinner and thicker dipole layers between amorphous silica and largely crystalline hafnia", "design": {"dopant": "Nb", "codopant": "In", "share": 50, "cations": 12}, "added_cations_1e14_per_cm2": {"In": 5.44, "Nb": 5.44}, "method": "Learned potentials made this structure. NEP89 quenched the two films, and PET-MAD relaxed them, and then, with every mass set to 25 u, melted the middle of the stack at 5000 K, held it at 3200 K for 4.5 ps, cooled it to 1400 K in 9 ps and then to 100 K, and relaxed it. r²SCAN at 500 eV (PAW, Γ point, dipole correction) then relaxed it for up to 12 steps, towards 0.12 eV/Å. Atoms tagged 0 stayed where the potentials put them, and those tagged 2 moved as one body. The undoped stacks' and crystalline oxides' values were calculated beforehand in the DFT code, with the same PAW files. A threshold shift is the vacuum step of a blank, which is the same stack with a layer of HfO₂, less this stack's. The blank's layer has as many cations as this one. What HSE06 adds to the blank is taken from a blank with eight. No cell was tested for whether bonds still join the silica to the hafnia.", "check_against_measurements": "At this dose the method failed its check. With La, Al and Y, mean shifts from the blank were 0.37 V off, where predicting no shift gives 0.29, though the three came out in the measured order. From the stack with no layer, which wasn't the check's zero, they were 0.20 V off. The measured values were interpolated or scaled from other doses, and the other elements and quantities are unchecked at this one. No measured shift was compared for In. No measured shift was compared for Nb.", "limits": "There is no silicon channel, gate metal or fixed charge, and the layer was put at the interface by hand. The potentials have no explicit long-range electrostatics. PET-MAD's energies favour large dipoles more than r²SCAN's do, so it probably exaggerates differences between layers. The slab's free faces can set its gap. The melt's height is fixed by an assumed volume for each oxide, which the added thickness mostly repeats.", "note": "This is one small glass. Its step scatters from glass to glass by 0.6 to 1.2 V, depending on the layer, so only the mean of many is a prediction. A state's shares are as the DFT code divides it among the atoms, and another division would give other shares.", "zero_of_the_shifts": "The blank only adds HfO₂ to HfO₂, which should shift nothing, yet its vacuum step lies 0.41 ± 0.05 V from that of the stack with no layer, for an unknown cause. So the zero of these shifts is unsure by about that much, and those from the blank were mostly more negative than the measured ones. This layer's mean shift is negative from the blank and positive from the stack with no layer, so the calculation doesn't show which way it moves a threshold.", "threshold_shift_of_all_cells_V": {"mean": -0.185, "standard_error": 0.071, "cells": 127, "mean_from_the_stack_with_no_layer": 0.226}, "r2SCAN": {"vacuum_step_hafnia_less_silica_eV": -2.18, "slab_gap_eV": 2.738, "highest_filled_state_shares": {"O": 0.95, "Si": 0.0, "Hf": 0.0, "In": 0.03, "Nb": 0.01}, "lowest_empty_state_shares": {"O": 0.34, "Si": 0.0, "Hf": 0.04, "In": 0.03, "Nb": 0.6}, "threshold_shift_V": 0.742, "largest_force_left_eV_per_angstrom": 0.108, "dopants": {"In": {"effective_coordination_number": 4.74, "oxygen_bond_angstrom": 2.138, "share_of_its_oxygens_on_Si": 0.48, "share_of_its_oxygens_on_Hf": 0.17}, "Nb": {"effective_coordination_number": 4.74, "oxygen_bond_angstrom": 1.918, "share_of_its_oxygens_on_Si": 0.17, "share_of_its_oxygens_on_Hf": 0.35}}, "Si_O_Si_bridges": 41, "oxygens_on_one_Si": 14, "O_O_bonds": 0}, "structure_from_the_learned_potentials": {"cell_angstrom": [10.5, 10.5, 31.0], "elements": "O Si Si O O Si Si O O Si O O O O O O Si Si O O O O O Si O O O O O Si O O Si Si Si O O O O O Si O Si O O Si O Si O O O O O O Si Si Si O Si O Si O O O O O Si Si Si O O O O O Hf O O O O O Hf O Hf O Hf O O O O Hf O O O O O Hf O Hf Hf O Hf O O Hf Hf O O O O Hf O O Hf O O Hf Hf O Hf Hf O Hf Hf O O O Hf O O O O Hf O Hf O O Hf Hf O O O O O O O O O In O O Nb O Nb O Nb In O Nb O O O O Nb O O Nb In In In In O O O O O O O O O O", "tags": "100010010110110111110011000011111010011100101100100110011100101100100111222212212121221211222221122221211212112212211212111111212112211222111111111111111111111111111111111111111111", "positions_angstrom": [[8.902, 7.263, 11.071], [0.858, 0.258, 6.605], [0.683, 7.931, 6.257], [0.767, 7.976, 7.887], [4.341, 1.609, 13.014], [5.648, 7.048, 6.512], [1.409, 3.101, 6.67], [9.387, 9.191, 12.65], [6.904, 7.275, 5.459], [9.767, 3.356, 11.526], [1.552, 8.075, 14.556], [8.52, 2.298, 8.132], [0.61, 2.894, 10.798], [6.148, 10.406, 11.985], [2.857, 6.079, 7.977], [3.642, 9.105, 12.042], [2.715, 8.118, 11.14], [5.75, 0.942, 13.254], [0.705, 6.151, 9.71], [2.193, 9.035, 9.937], [10.346, 3.455, 6.412], [1.143, 9.414, 5.723], [8.844, 4.141, 18.219], [9.899, 10.078, 11.37], [4.306, 6.373, 5.856], [8.108, 4.556, 6.911], [7.948, 8.412, 7.544], [8.141, 2.042, 5.659], [8.492, 0.281, 10.928], [7.611, 2.6, 9.443], [9.457, 2.959, 13.094], [1.414, 7.649, 12.011], [1.065, 7.012, 13.42], [8.178, 8.204, 5.923], [6.944, 0.127, 10.572], [1.36, 10.481, 8.128], [1.685, 6.778, 5.729], [2.883, 1.697, 10.356], [6.504, 9.407, 9.583], [0.653, 0.388, 11.87], [8.206, 0.493, 6.213], [6.148, 6.028, 7.66], [8.13, 3.008, 14.032], [6.993, 0.261, 7.308], [4.893, 6.528, 12.873], [9.951, 8.026, 17.343], [1.627, 2.932, 8.257], [8.802, 3.104, 6.736], [10.144, 9.289, 9.946], [5.395, 8.51, 7.241], [6.852, 3.969, 9.162], [8.492, 2.811, 10.746], [3.267, 6.787, 10.435], [9.749, 0.4, 6.727], [2.838, 5.842, 6.383], [1.965, 2.887, 9.864], [9.654, 6.074, 10.246], [9.69, 4.954, 11.408], [6.639, 9.308, 7.976], [1.596, 1.596, 6.037], [8.822, 7.697, 12.622], [2.412, 4.269, 6.097], [9.944, 6.762, 13.446], [6.511, 1.481, 9.818], [9.667, 7.594, 5.734], [8.064, 9.692, 5.218], [2.33, 5.827, 9.51], [0.899, 9.18, 8.978], [7.376, 5.182, 8.228], [8.621, 5.868, 9.018], [1.098, 8.269, 17.438], [2.649, 4.355, 10.052], [4.448, 6.593, 23.971], [4.118, 8.342, 25.781], [2.97, 10.093, 25.356], [6.927, 4.843, 25.735], [1.569, 2.849, 14.505], [9.372, 8.346, 25.779], [6.97, 10.096, 23.776], [9.342, 6.929, 18.42], [0.306, 1.343, 24.249], [0.715, 6.579, 20.086], [5.563, 4.842, 24.257], [8.755, 6.165, 20.905], [2.973, 3.093, 25.353], [1.675, 4.848, 25.732], [3.39, 2.944, 20.065], [6.976, 6.587, 23.774], [8.725, 3.487, 20.827], [7.212, 9.987, 21.705], [4.446, 3.093, 23.962], [4.444, 10.096, 23.971], [9.697, 6.597, 23.966], [1.674, 1.343, 25.722], [9.371, 4.848, 25.782], [2.027, 9.937, 21.611], [3.204, 10.481, 19.681], [8.226, 6.593, 25.359], [5.561, 1.345, 24.26], [9.369, 1.339, 25.777], [8.224, 3.094, 25.364], [5.749, 1.309, 22.158], [1.72, 3.097, 23.769], [1.926, 3.108, 21.567], [4.71, 4.639, 20.214], [6.976, 3.094, 23.777], [3.082, 1.234, 21.929], [9.696, 3.097, 23.973], [0.578, 1.372, 22.025], [9.653, 1.632, 20.609], [9.69, 10.093, 23.96], [6.93, 8.343, 25.727], [9.94, 4.914, 19.9], [1.72, 10.09, 23.768], [1.725, 6.593, 23.769], [7.05, 2.982, 21.749], [6.95, 6.847, 21.578], [4.115, 1.348, 25.781], [1.817, 9.992, 18.313], [2.973, 6.592, 25.357], [0.516, 8.323, 22.127], [4.504, 1.308, 20.5], [1.894, 6.63, 21.695], [8.854, 10.185, 20.366], [0.631, 4.776, 22.057], [8.386, 8.347, 22.114], [0.311, 4.847, 24.254], [6.026, 6.155, 19.808], [1.677, 8.345, 25.726], [8.246, 1.343, 22.026], [3.02, 8.253, 21.485], [8.224, 10.092, 25.358], [6.927, 1.347, 25.736], [9.63, 8.143, 20.5], [5.819, 8.438, 22.117], [4.117, 4.839, 25.776], [0.31, 8.347, 24.251], [5.559, 8.344, 24.257], [5.881, 2.959, 20.108], [3.172, 5.051, 21.444], [6.016, 4.86, 22.042], [4.313, 4.417, 15.295], [6.209, 3.355, 17.24], [6.873, 6.086, 16.247], [10.343, 4.886, 15.731], [1.757, 5.59, 13.755], [6.961, 1.981, 13.558], [5.384, 8.448, 13.162], [0.594, 3.113, 20.011], [7.479, 7.479, 13.486], [2.295, 1.491, 15.614], [8.72, 1.506, 18.701], [7.957, 2.723, 17.376], [5.706, 10.219, 14.379], [1.554, 4.58, 15.377], [5.273, 10.214, 16.401], [6.492, 8.926, 17.509], [2.76, 7.859, 15.961], [9.47, 7.77, 15.876], [9.34, 9.438, 17.912], [4.234, 4.911, 18.267], [2.349, 3.432, 16.838], [4.3, 3.645, 16.927], [1.226, 0.865, 17.037], [4.114, 1.605, 16.425], [7.644, 10.134, 18.603], [6.996, 6.946, 18.124], [8.659, 6.081, 15.141], [2.691, 0.646, 12.101], [5.734, 5.709, 14.463], [4.438, 7.846, 15.245], [2.434, 6.106, 16.386], [6.899, 0.859, 17.253], [0.749, 9.714, 19.994], [3.381, 9.392, 17.09], [7.534, 8.295, 19.768], [2.446, 0.211, 14.399], [8.559, 2.614, 15.586], [6.242, 0.14, 19.919], [7.555, 4.538, 14.098]]}, "structure_after_r2SCAN": {"cell_angstrom": [10.5, 10.5, 31.0], "elements": "O Si Si O O Si Si O O Si O O O O O O Si Si O O O O O Si O O O O O Si O O Si Si Si O O O O O Si O Si O O Si O Si O O O O O O Si Si Si O Si O Si O O O O O Si Si Si O O O O O Hf O O O O O Hf O Hf O Hf O O O O Hf O O O O O Hf O Hf Hf O Hf O O Hf Hf O O O O Hf O O Hf O O Hf Hf O Hf Hf O Hf Hf O O O Hf O O O O Hf O Hf O O Hf Hf O O O O O O O O O In O O Nb O Nb O Nb In O Nb O O O O Nb O O Nb In In In In O O O O O O O O O O", "tags": "100010010110110111110011000011111010011100101100100110011100101100100111222212212121221211222221122221211212112212211212111111212112211222111111111111111111111111111111111111111111", "positions_angstrom": [[8.953, 7.208, 11.105], [0.858, 0.258, 6.605], [0.683, 7.931, 6.257], [0.767, 7.976, 7.887], [4.399, 1.527, 13.026], [5.648, 7.048, 6.512], [1.409, 3.101, 6.67], [9.45, 9.132, 12.679], [6.904, 7.275, 5.459], [9.807, 3.299, 11.5], [1.64, 7.931, 14.593], [8.52, 2.298, 8.132], [0.631, 2.808, 10.764], [6.201, 10.337, 11.98], [2.857, 6.079, 7.977], [3.706, 9.054, 12.006], [2.748, 8.09, 11.117], [5.804, 0.847, 13.259], [0.729, 6.137, 9.705], [2.197, 9.017, 9.936], [10.346, 3.455, 6.412], [1.143, 9.414, 5.723], [8.892, 3.932, 18.217], [9.946, 10.038, 11.409], [4.306, 6.373, 5.856], [8.108, 4.556, 6.911], [7.948, 8.412, 7.544], [8.141, 2.042, 5.659], [8.542, 0.268, 10.998], [7.614, 2.603, 9.442], [9.522, 2.848, 13.057], [1.478, 7.606, 12.028], [1.142, 6.919, 13.416], [8.178, 8.204, 5.923], [7.01, 0.101, 10.579], [1.36, 10.481, 8.128], [1.685, 6.778, 5.729], [2.935, 1.68, 10.347], [6.568, 9.389, 9.589], [0.719, 0.325, 11.911], [8.206, 0.493, 6.213], [6.148, 6.028, 7.66], [8.212, 2.88, 14.014], [6.993, 0.261, 7.308], [4.996, 6.442, 12.836], [10.004, 7.81, 17.375], [1.627, 2.932, 8.257], [8.802, 3.104, 6.736], [10.162, 9.274, 9.97], [5.395, 8.51, 7.241], [6.852, 3.969, 9.162], [8.503, 2.809, 10.738], [3.295, 6.761, 10.416], [9.749, 0.4, 6.727], [2.838, 5.842, 6.383], [1.996, 2.858, 9.851], [9.684, 6.033, 10.249], [9.764, 4.9, 11.405], [6.639, 9.308, 7.976], [1.596, 1.596, 6.037], [8.894, 7.635, 12.655], [2.412, 4.269, 6.097], [10.02, 6.69, 13.458], [6.551, 1.457, 9.846], [9.667, 7.594, 5.734], [8.064, 9.692, 5.218], [2.347, 5.8, 9.502], [0.899, 9.18, 8.978], [7.376, 5.182, 8.228], [8.629, 5.838, 9.04], [1.15, 8.042, 17.468], [2.653, 4.333, 10.066], [4.392, 6.442, 23.983], [4.062, 8.191, 25.794], [2.913, 9.942, 25.368], [6.871, 4.692, 25.748], [1.665, 2.672, 14.467], [9.315, 8.194, 25.792], [6.914, 9.945, 23.789], [9.366, 6.69, 18.412], [0.25, 1.192, 24.262], [0.701, 6.431, 20.11], [5.506, 4.691, 24.27], [8.719, 6.013, 20.9], [2.916, 2.941, 25.366], [1.619, 4.697, 25.744], [3.374, 2.795, 20.102], [6.919, 6.436, 23.787], [8.706, 3.336, 20.854], [7.184, 9.839, 21.726], [4.39, 2.942, 23.975], [4.388, 9.944, 23.984], [9.641, 6.445, 23.979], [1.617, 1.192, 25.734], [9.314, 4.697, 25.795], [1.999, 9.79, 21.627], [3.2, 10.324, 19.691], [8.169, 6.442, 25.372], [5.504, 1.194, 24.273], [9.312, 1.188, 25.79], [8.168, 2.943, 25.377], [5.713, 1.163, 22.168], [1.664, 2.946, 23.782], [1.904, 2.964, 21.579], [4.7, 4.479, 20.213], [6.92, 2.942, 23.79], [3.06, 1.079, 21.941], [9.64, 2.946, 23.986], [0.546, 1.214, 22.044], [9.633, 1.477, 20.628], [9.634, 9.942, 23.973], [6.873, 8.192, 25.74], [9.92, 4.762, 19.918], [1.664, 9.939, 23.781], [1.668, 6.441, 23.782], [7.025, 2.83, 21.762], [6.924, 6.693, 21.591], [4.059, 1.196, 25.794], [1.844, 9.794, 18.317], [2.916, 6.441, 25.37], [0.477, 8.176, 22.141], [4.483, 1.153, 20.508], [1.87, 6.48, 21.719], [8.842, 10.02, 20.407], [0.594, 4.627, 22.073], [8.349, 8.188, 22.113], [0.255, 4.696, 24.267], [6.004, 6.01, 19.818], [1.621, 8.194, 25.739], [8.215, 1.193, 22.037], [2.99, 8.109, 21.532], [8.168, 9.941, 25.37], [6.87, 1.196, 25.749], [9.624, 7.992, 20.502], [5.796, 8.29, 22.117], [4.061, 4.688, 25.789], [0.254, 8.195, 24.264], [5.502, 8.193, 24.27], [5.866, 2.805, 20.117], [3.138, 4.91, 21.43], [5.977, 4.7, 22.052], [4.478, 4.254, 15.227], [6.317, 3.143, 17.207], [6.96, 5.932, 16.246], [10.464, 4.72, 15.723], [1.823, 5.478, 13.714], [7.024, 1.868, 13.572], [5.46, 8.368, 13.102], [0.585, 2.952, 20.03], [7.55, 7.407, 13.51], [2.376, 1.321, 15.62], [8.775, 1.304, 18.707], [8.048, 2.509, 17.341], [5.75, 10.105, 14.359], [1.659, 4.411, 15.3], [5.333, 10.015, 16.385], [6.538, 8.751, 17.528], [2.851, 7.668, 15.985], [9.524, 7.61, 15.897], [9.401, 9.206, 17.994], [4.343, 4.686, 18.234], [2.479, 3.262, 16.758], [4.426, 3.468, 16.852], [1.3, 0.679, 17.041], [4.202, 1.417, 16.419], [7.68, 9.954, 18.621], [7.03, 6.76, 18.129], [8.771, 5.907, 15.15], [2.758, 0.601, 12.079], [5.844, 5.644, 14.435], [4.523, 7.726, 15.248], [2.564, 5.898, 16.37], [7.0, 0.652, 17.211], [0.756, 9.547, 19.996], [3.445, 9.184, 17.145], [7.557, 8.121, 19.738], [2.551, 0.048, 14.41], [8.668, 2.457, 15.552], [6.254, -0.005, 19.919], [7.651, 4.413, 14.094]]}, "run_times": ["melt and quench of 2 cells with the learned potential PET-MAD, 64 runs (180 atoms): 2,372 to 5,645 s each on 4 vCPUs (AMD EPYC, Intel Xeon).", "r²SCAN relaxation, 128 runs (180 atoms): 135 to 1,018 s each on 16 vCPUs (AMD EPYC, Intel Xeon).", "HSE06 single point, 4 runs (180 atoms): 771 to 895 s each on 16 vCPUs (AMD EPYC)."]}